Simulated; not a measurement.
{"formula": "AgNi2Te3", "space_group": "P-3m1", "property": "Bader charges", "method": {"name": "r²SCAN, with Bader's analysis of the density", "program": "our DFT code", "known_error": "In our tests on over 100 crystals, our DFT code's and VASP's mean charges of an element differed by 0.01 e in the median, and by about 0.3 e at most, in perchlorates, where our DFT code's match a calculation with all the electrons."}, "notes": ["Sites are numbered by element in the order of the structure's list, and are given only where an element's atoms differ by 0.05 e or more.", "A Bader charge is not an oxidation state: in a salt it's usually smaller, and in an alloy it also counts how the atoms share the space.", "Our own script averages the atoms' charges, and gives any maximum of the density on a bond between two like atoms of a non-metal or metalloid to those atoms.", "Electrons between the atoms, as in an electride, count as an atom's unless the density has a maximum there.", "The values leave out spin–orbit coupling.", "The remaining notes are on the crystal's structure and ground state.", "r²SCAN puts Cu's and Ag's filled d levels too high, so such a compound's gap is typically 0.6 to 1.1 eV too narrow, and can close."], "values": {"mean_charges_e": {"Ag": 0.18, "Ni": 0.05, "Te": -0.09}, "charges_of_unlike_sites_e": {"Ni1": 0.12, "Ni2": 0.03}, "mean_basin_volumes_Å3": {"Ag": 21.5, "Ni": 13.2, "Te": 28.3}}, "structure": {"cell": {"a": 7.632, "c": 5.266}, "sites": [["Ag", "2d", "1/3", "2/3", 0.3107], ["Ni", "1a", 0, 0, 0], ["Ni", "3e", 0.5, 0, 0], ["Te", "6i", 0.1748, 0.8252, 0.7674]], "relaxed_in": "r²SCAN", "starting_structure": "a calculated one from the Alexandria database"}, "ground_state": {"method": "r²SCAN", "program": "our DFT code", "energy_above_hull_meV_per_atom": 71, "magnetic_order": "none"}, "run_times": {"this_property": ["Our DFT code, r²SCAN single point with Bader charges (12 atoms, 480 k-points): 19 s on 16 vCPUs (Intel Xeon)."]}}